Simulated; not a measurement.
{"formula": "YRuRh2C", "space_group": "P4/mmm", "property": "orbital make-up of the electronic states", "method": {"name": "r²SCAN, with Löwdin's projections of the states", "program": "our DFT code", "known_error": "In our tests on 61 crystals, our DFT code and VASP agreed within 0.05 eV on a centre and 1 point on a share nine times in ten, but another choice of orbitals often changes a share by 10 to 60% of itself, and typically moves a centre by 0.1 eV, or by 0.3 for an early metal's d and 0.7 for a metal's p."}, "notes": ["Our DFT code projects the states on free atoms' orbitals, made orthogonal by Löwdin's method, and our own script averages over energy, so counts and shares are approximate.", "A shell's centre is the mean energy of the middle 80% of its filled states, over all its element's atoms, and its marks are the means around their 10% and 90% points. Its count includes its share of the bonds, so a formally empty shell has one too.", "Energies are from the Fermi level, and states are counted down to −12 eV, or −17 for Y 4d and C 2p. A shell may have gaps between its marks, so its centre is a mean and needn't be a level. Weight in a distant band can pull a mark far out, and the centre too.", "Densities of states are of both spins, and are converged to about 5%, except beside narrow peaks and in dips. Those at the Fermi level are averaged over about 0.1 eV, so beside a steep edge they take in its tail.", "The rest of the states lies in shells that aren't named, such as most elements' outer s, or in no orbital, as between the atoms. Most metals' empty p shells aren't projected on, so their neighbours' counts and shares take in part of that weight.", "The d shell of Y is wide enough to take in part of the neighbours' states, so its weight in the filled states and at the Fermi level can be too high."], "structure": {"cell": {"a": 4.161, "c": 4.113}, "sites": [["Y", "1a", 0, 0, 0], ["Ru", "1c", 0.5, 0.5, 0], ["Rh", "2e", 0, 0.5, 0.5], ["C", "1d", 0.5, 0.5, 0.5]], "relaxed_in": "r²SCAN", "starting_structure": "a calculated one from the Alexandria database"}, "values": {"filled_shells": {"Y 4d": {"electrons_per_atom": 2.0, "centre_eV": -2.8, "lower_mark_eV": -5.0, "upper_mark_eV": -1.0}, "Ru 4d": {"electrons_per_atom": 7.2, "centre_eV": -2.26, "lower_mark_eV": -5.2, "upper_mark_eV": -0.7}, "Rh 4d": {"electrons_per_atom": 8.1, "centre_eV": -2.82, "lower_mark_eV": -5.3, "upper_mark_eV": -0.9}, "C 2p": {"electrons_per_atom": 3.1, "centre_eV": -5.57, "lower_mark_eV": -7.2, "upper_mark_eV": -2.6}}, "states_at_the_fermi_level_per_eV_per_atom": 0.68, "mean_states_per_eV_per_atom_in_ranges_from_the_fermi_level": {"−1.5 to 0 eV": 0.91, "−0.3 to 0 eV": 0.64, "0 to 0.3 eV": 0.57, "0 to 1.5 eV": 0.37}, "shares_at_the_fermi_level_percent": {"Rh 4d": 64, "Ru 4d": 28, "C 2p": 3, "Y 4d": 2, "the rest": 4}, "states_at_the_fermi_level_per_eV_per_atom_of_its_element": {"Y 4d": 0.069, "Ru 4d": 0.94, "Rh 4d": 1.09, "C 2p": 0.091}}, "ground_state": {"method": "r²SCAN", "program": "our DFT code", "energy_above_hull_meV_per_atom": 38, "magnetic_order": "none"}, "notes_on_the_results": {"notes": ["Within 1.5 eV of the Fermi level the density of states, per eV and atom and averaged over about 0.1 eV, is highest (1.35) at −1.00 eV. Within 1.5 eV of the Fermi level it is lowest (0.053) at +0.55 eV."]}, "run_times": {"this_property": ["Our DFT code, r²SCAN single point with density of states (5 atoms, 9×9×9 k-mesh, 16×16×16 k-mesh for the density of states): 37 s on 4 vCPUs (AMD EPYC)."]}}